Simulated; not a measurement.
{"formula": "AcCuIO6", "space_group": "C2", "property": "a calculation that gave no result", "of": {"calculation": "magnetocrystalline anisotropy", "settings": {"functional": "r2SCAN", "self-consistent": false}}, "method": {"name": "magnetocrystalline anisotropy, for the crystal as relaxed in r²SCAN", "program": "dft"}, "notes": ["The remaining notes are on the crystal's structure and ground state.", "r²SCAN can choose the wrong magnetic order, or give one to a crystal that really has none."], "caution": "The crystal's structure or ground state is in some doubt; see the notes after the results.", "structure": {"cell": {"a": 5.191, "b": 9.274, "c": 5.312, "beta": 91.21}, "sites": [["Cu", "2a", 0, 0, 0], ["Ac", "2b", 0, 0.6649, 0.5], ["I", "2a", 0, 0.3379, 0], ["O", "4c", 0.1374, 0.1924, 0.8006], ["O", "4c", 0.1788, 0.4808, 0.8109], ["O", "4c", 0.2163, 0.8546, 0.7771]], "relaxed_in": "r²SCAN", "starting_structure": "a calculated one from the Alexandria database"}, "ground_state": {"method": "r²SCAN", "program": "dft", "energy_above_hull_meV_per_atom": 0, "magnetic_order": "ferromagnetic", "kind_of_order_is_decided_in_this_method": false}, "notes_on_the_results": {"notes": ["The anisotropy is not settled, since second variation couldn't be solved, and self-consistent runs alone aren't made for an order of so low a symmetry. The finest k-mesh has 135 points, with a smearing of 0.05 eV.", "The remaining notes are on the crystal's structure and ground state.", "The crystal's relaxation began in space group P312 with 9 atoms in the primitive cell, and didn't keep that symmetry.", "The magnetic order is undecided, since the lowest states are too close to rank with confidence.", "Without a U, the gap in r²SCAN of a compound with moments on an open d shell can be several times too narrow."]}, "run_times": {"this_calculation": ["r²SCAN single point with force-theorem magnetic anisotropy, stopped by an error (9 atoms, 135 k-points, spin-polarised): 40 s on 16 vCPUs (Intel Xeon).", "r²SCAN single point (9 atoms, 135 k-points, spin-polarised): 37 s on 4 vCPUs (AMD EPYC).", "pymatgen, Ewald sums of magnetic dipoles: 1 s on 4 vCPUs (Intel Xeon).", "Together these used 13 vCPU-minutes."]}}